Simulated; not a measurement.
{"formula": "BaCa2WN4", "space_group": "Pmn2_1", "property": "band gap under pressure", "method": {"name": "r²SCAN, from cells of slightly less and more volume with the shape and atoms relaxed, at 0 K", "program": "dft", "known_error": "In our tests of r²SCAN on nine mostly stiff crystals without moments, the gap's dE/d ln V was on average 1.0 eV from the measured one and its dE/dP 7 meV per GPa, though a soft crystal's error per GPa can be many times that."}, "notes": ["The slopes leave out spin–orbit coupling, which can change them.", "The remaining notes are on the crystal's structure and ground state.", "The gap in r²SCAN is typically 20 to 30% too narrow, by our tests."], "caution": "Some of these results are doubtful; see the notes after them.", "structure": {"cell": {"a": 7.958, "b": 6.322, "c": 5.859}, "sites": [["Ba", "2a", 0, 0.1558, 0], ["Ca", "4b", 0.2452, 0.3281, 0.4891], ["W", "2a", 0, 0.8058, 0.4744], ["N", "2a", 0, 0.102, 0.5149], ["N", "2a", 0, 0.766, 0.1588], ["N", "4b", 0.195, 0.6808, 0.5943]], "relaxed_in": "r²SCAN", "starting_structure": "a calculated one from the Alexandria database"}, "values": {"gap_slope_with_pressure_meV_per_GPa": 46.5, "gap_slope_with_log_volume_eV": -3.59, "least_direct_gap_slope_with_log_volume_eV": null, "hydrostatic_bulk_modulus_GPa": 77.1}, "ground_state": {"method": "r²SCAN", "program": "dft", "energy_above_hull_meV_per_atom": 44, "band_gap_eV": 2.97, "band_gap_with_spin_orbit_eV": 2.96, "magnetic_order": "none"}, "notes_on_the_results": {"notes": ["With 2% less and more volume (steps of 0.02 in ln V), and the shape and atoms relaxed, the pressure changes by +1.53 and −1.55 GPa, which is a bulk modulus of 77.1 GPa. Each 1% of volume changes a by −0.18%, b by 0.66% and c by 0.52%.", "The r²SCAN gap changes by +72 meV when squeezed and by −71 meV when stretched, so dE/d ln V is −3.59 eV and dE/dP is 46.5 meV per GPa.", "The least direct gap changes by +53 meV when squeezed and by −65 meV when stretched. Those make no single slope. The squeezed side alone gives a dE/d ln V of −2.66 eV and the stretched side −3.26, and neither counts as a result.", "The remaining notes are on the crystal's structure and ground state.", "The crystal lies 44 meV per atom above another structure of this formula, one from the Materials Project in space group Pbca."]}, "run_times": {"this_property": ["r²SCAN relaxation in a fixed cell, 8 runs (16 atoms, 144 k-points): from 18 s (3 steps) to 34 s (4 steps) on 16 vCPUs, summing to 3.2 min.", "r²SCAN single point with band energies, 3 runs (16 atoms, 36 k-points, bands at 48 k-points): 11 to 31 s each on 16 vCPUs (Intel Xeon), summing to 54 s.", "Together these used 66 vCPU-minutes."]}}